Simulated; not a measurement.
{"formula": "Cu2Se", "space_group": "P42_12", "property": "plasma frequency and Fermi velocity", "method": {"name": "r²SCAN", "program": "The DFT code and BoltzTraP2 26.3.1", "known_error": "In our tests on 28 metals, its plasma frequencies missed the measured ones by 13% in the median and were mostly too high, most of all in the magnets Fe and FeSn, at 1.7 and 2.6 times the measured."}, "notes": ["The remaining notes are on the crystal's structure and ground state.", "r²SCAN puts Cu's and Ag's filled d levels too high, so such a compound's gap is typically 0.6 to 1.1 eV too narrow, and can close."], "caution": "Some of these results are doubtful; see the notes after them.", "values": {"plasma_frequency_eV": null, "rms_fermi_velocity_1e5_m_per_s": null, "resistivity_times_mean_free_path_1e-16_ohm_m2": null}, "structure": {"cell": {"a": 4.944, "c": 4.665}, "sites": [["Cu", "4e", 0.1848, 0.1848, 0], ["Se", "2c", 0, 0.5, 0.3171]], "relaxed_in": "r²SCAN", "starting_structure": "a calculated one from the Open Quantum Materials Database"}, "ground_state": {"method": "r²SCAN", "program": "dft", "energy_above_hull_meV_per_atom": 39, "magnetic_order": "none"}, "notes_on_the_results": {"notes": ["BoltzTraP2 interpolated the bands from 2835 irreducible k-points. The sums over the Fermi surface are at 300 K, without spin–orbit coupling. The plasma frequency is Drude's, unscreened. All electrons are taken to have one mean free path λ, which isn't calculated. Correlations that make electrons heavier are left out. The figures below failed a check, so they are only a guide, and aren't given as values.", "The plasma frequency is 0.60 eV in the ab plane and 0.22 along c, with a root mean square of 0.50. The root-mean-square velocity is 3.97 × 10⁵ m/s. On their own k-mesh, these sums have 0.012 states per eV and atom at the Fermi level.", "The resistivity times λ is 647 × 10⁻¹⁶ Ω m² in the ab plane and 3300 along c, with a harmonic mean of 884. A product of over 999 isn't given as a value, since it is only rough, and the k-mesh's noise can make it far too low.", "With under 0.02 states per eV and atom at the Fermi level the sums are unsure, since the k-meshes may miss or misjudge such small pockets of carriers.", "The remaining notes are on the crystal's structure and ground state.", "The crystal's relaxation began in space group P2_1 with 6 atoms in the primitive cell, and ended within 0.03 Å of the higher symmetry of space group P42_12."]}, "run_times": {"this_property": ["r²SCAN single point with band energies, 2 runs (6 atoms, 384 k-points): 22 s (bands at 75 k-points) and 33 s (bands at 180 k-points) on 4 vCPUs (Intel Xeon).", "r²SCAN single point with band energies, 8 runs (6 atoms, 384 k-points): from 12 s (bands at 320 k-points) to 36 s (bands at 1,417 k-points) on 16 vCPUs (Intel Xeon), summing to 3.1 min.", "BoltzTraP2, band interpolation and Boltzmann transport, 5 runs (6 atoms, 3 bands): from 4 s (75 irreducible k-points) to 59 s (2,835 irreducible k-points) on 4 vCPUs (AMD EPYC), summing to 80 s.", "Together these used 59 vCPU-minutes."]}}